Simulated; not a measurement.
{"formula": "Ba4ZrV3O12", "space_group": "C2", "property": "effective masses", "method": {"name": "r²SCAN+U without spin–orbit coupling or phonons, as the bare bands' conductivity masses, averaged over each edge's carriers at 300 K", "program": "The DFT code and BoltzTraP2 26.3.1"}, "notes": ["A carrier's mass is the harmonic mean over directions.", "The distance to the next band is the least at one k-point, among the states within 0.1 eV of the edge.", "The moments are held in their order, which a real crystal may have lost at 300 K. Another order, even of nearly the same energy, can halve or double a heavy mass.", "Values are capped at 50 mₑ. A heavier mass is only rough, and the interpolation's noise can make it far too light.", "These masses can depend strongly on the U, and with the same U two codes differed by a quarter in one of our tests. Real carriers in such a crystal may hop as small polarons, which are left out.", "The remaining notes are on the crystal's structure and ground state.", "r²SCAN+U can choose the wrong magnetic order, or give one to a crystal that really has none.", "A U can give moments to a compound with one d electron that really has none, as it does the metal SrVO₃, and VO₂, whose ions really pair.", "With a U, an order of the d orbitals can distort a crystal far more than it really does."], "caution": "Some of these results are doubtful; see the notes after them.", "values": {"electron_mass_mₑ": 2.6, "electron_masses_by_direction_mₑ": {"along b": 1.1, "at 5° from c": 5.1, "at 5° from the normal to the bc plane": 50}, "electron_density_of_states_mass_mₑ": 3.4, "effective_density_of_conduction_states_at_300_K_per_cm3": 1.6e+20, "distance_to_the_next_conduction_band_of_its_spin_eV": 0.07, "hole_mass_mₑ": 12, "hole_masses_by_direction_mₑ": {"along b": 4.0, "at 11° from [101]": "over 50", "at 12° from [10−1]": "over 50"}, "hole_density_of_states_mass_mₑ": 10, "effective_density_of_valence_states_at_300_K_per_cm3": 8.4e+20, "distance_to_the_next_valence_band_of_its_spin_eV": 0.21}, "structure": {"cell": {"a": 10.052, "b": 5.797, "c": 9.961, "beta": 108.31}, "sites": [["Ba", "4c", 0.1315, 0, 0.3942], ["Ba", "4c", 0.2164, 0.4836, 0.1519], ["Zr", "2a", 0, 0.9873, 0], ["V", "2b", 0, 0.5155, 0.5], ["V", "4c", 0.0951, 0.4828, 0.7712], ["O", "4c", 0.0395, 0.7166, 0.867], ["O", "4c", 0.0437, 0.2343, 0.8737], ["O", "4c", 0.1081, 0.4869, 0.38], ["O", "4c", 0.1211, 0.7264, 0.6284], ["O", "4c", 0.1219, 0.2792, 0.6363], ["O", "4c", 0.2116, 0.9767, 0.1187]], "relaxed_in": "r²SCAN+U (U = 1 eV on V)", "starting_structure": "a calculated one from the Open Quantum Materials Database"}, "ground_state": {"method": "r²SCAN+U", "program": "dft", "energy_above_hull_meV_per_atom": 44, "magnetic_order": "antiferromagnetic"}, "notes_on_the_results": {"notes": ["Holes: 4.04 mₑ along b, 260 at 11° from [101] and 550 at 12° from [10−1], with a harmonic mean of 11.8. Their density-of-states mass, with all bands and valleys, is 10.3 mₑ. At the edge's own wavevector, the next band of its spin lies 0.37 eV lower. Among the states within 0.1 eV of the edge, that vertical distance falls to about 0.21 eV.", "The gap of these bands, 0.88 eV, is well under HSE06's, 2.27, but HSE06 can overstate the gaps of such compounds, so either may be the nearer.", "The magnetic cell is twice as large as the crystal's primitive cell. That folds the bands, so the next band can be the same one, brought from another wavevector.", "The remaining notes are on the crystal's structure and ground state.", "The crystal's relaxation began in space group R-3m with 20 atoms in the primitive cell, and didn't keep that symmetry.", "The lowest calculated mixture of competing phases rests on the fitted energy of V, with which that metal's compounds are usually off by 0.1 eV for each of its atoms, and seldom by over 0.3. Alloys and other metal-rich compounds of V are left out in r²SCAN+U, and one of them might lower the mixture.", "Against the structure on which the magnetic orders were first compared, the lowest one's relaxation strains the crystal by up to 1.2% and shifts atoms by up to 0.11 Å."], "on_the_method": {"known_error": "We have no test on magnets or on bands as narrow as its holes', whose masses depend strongly on the functional and the U, and whose real carriers often hop as small polarons."}}, "run_times": {"this_property": ["r²SCAN+U single point with band energies, 6 runs (40 atoms, 96 k-points, spin-polarised): from 61 s (bands at 1 k-point) to 7.0 min (bands at 320 k-points) on 16 vCPUs (AMD EPYC), summing to 22 min.", "BoltzTraP2, band interpolation and Boltzmann transport (40 atoms, 16 bands, 244 irreducible k-points): 6 s on 4 vCPUs (AMD EPYC).", "Together these used 5.9 vCPU-hours."]}}